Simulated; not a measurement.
{"property": "adsorption energy", "adsorbate": "N2O", "adsorbate_name": "nitrous oxide", "adsorbate_formula": "N2O", "surface": "W(110), with half a layer of O in threefold hollows (2×1)", "series": ["Adsorption of oxidants on W(110), with half a layer of O in threefold hollows (2×1), changing the oxidant", "Adsorption of N2O on metals with adsorbed O, changing the metal, with its usual cover of O"], "definition": "The energy of the slab with one adsorbate, less those of the relaxed clean slab and the free adsorbate, so that a negative one means binding. It has no zero-point, thermal or spin–orbit term.", "method": "Plane-wave PAW DFT, with a dipole correction and Gaussian smearing of 0.2 eV, extrapolated to none. r²SCAN+rVV10 relaxed the slabs at a cutoff of 570 eV with a Γ-centred 3×3 mesh. rev-vdW-DF2 and vdW-DF2 each relaxed the lowest structure and its references again, with no search of its own (so a looser form may be lower in it) and with the slab scaled to its own lattice, at 510 eV (570 for vdW-DF2). The free adsorbate is in a box, at Γ with 0.01 eV of smearing. The DFT code's cutoffs are the middle of a smooth edge, and its single points have its search for lower electronic states. The slab's runs have no spin.", "slab": "The slab was cut from the bulk crystal, with 4 atomic layers. The lowest 2 are held at the bulk's places. Its cell has 64 W and 8 O, and one adsorbate on one side, which is 0.88 per nm².", "search": "The learned potential PET-MAD with D3 and another learned potential proposed poses from 208 starts and 24 further moves. DFT took a few steps in 13 trials, and went on to relax 5. The search was for the whole molecule, and didn't look for its reactions, whose products may lie much lower. Starts were put in contact, so a barrier may lie between the gas and a structure here.", "known_errors": "This sort of face wasn't checked against measurements. On others r²SCAN+rVV10 mostly bound small adsorbates too strongly, with mean errors of 23% for atoms, radicals and CO on bare metals, 31% for other molecules there and 41% on bare conducting compounds. Against the RPA on its own structures, on Cu, Ru, Mo and TiN, r²SCAN+rVV10 bound molecules more strongly by 0.42 eV on average (44%, in 38 cases), and atoms and radicals by 0.45 eV (12%, in 17). rev-vdW-DF2 did so by 21% and 13%. In 70 random cases, two searches that were at least as thorough as this one differed by over 0.05 eV in five (by up to 1.2 eV, or about 50%), and in a sixth only one of them found a minimum with the molecule whole. So a lower structure is missed in a few per cent or more. In 25 cases, 1.3 to 2 times the area moved the energy by 0.02 eV on average (1%), and 0.19 at most. On ten metallic faces two more held layers moved CO's and O's energies by 0.06 eV on average (2%), and by 0.13 at most.", "adsorption_energy_eV": {"r²SCAN+rVV10": -1.33, "rev-vdW-DF2": -1.19, "vdW-DF2": null}, "why_null": {"vdW-DF2": "It didn't keep this form in that functional. It is split into N (bonded to the surface's W) and NO (with no bond to the surface). Within the adsorbate 1 N–N bond opened."}, "agreement": "The 2 functionals agree on the sign. They span 0.14 eV, or 11% of r²SCAN+rVV10's value.", "lower_product_from_another_start": {"about": "So in r²SCAN+rVV10 the whole adsorbate is at best metastable. The barrier to this wasn't calculated and may be high, and other products may lie lower.", "binding": "It is split into N2 (bonded to the surface's W) and O (bonded to the surface's W). Within the adsorbate 1 N–O bond opened.", "energy_from_the_same_zero_eV": {"r²SCAN+rVV10": -4.84, "rev-vdW-DF2": -4.5, "vdW-DF2": -4.43}}, "log10_of_the_desorption_rate_per_s": {"about": "Only an estimate, which takes the binding energy for the barrier. Its prefactor of 1e16 per second is assumed, and could be off by two or three powers of ten. Each 0.1 eV of error in the energy is about another, and r²SCAN+rVV10 mostly binds too strongly, so the true rate is probably higher, and may lie outside the range. A reaction may come first.", "150 °C": {"r²SCAN+rVV10": 0, "range_over_the_functionals": [0, 2]}, "300 °C": {"r²SCAN+rVV10": 4, "range_over_the_functionals": [4, 6]}}, "in_r²SCAN+rVV10": {"geometry": {"about": "A bond here is a distance within 0.4 Å of the sum of two covalent radii, or 0.3 Å with H.", "binding": "1 of its N is bonded to 3 W of the surface, in a hollow with no atom of the next layer beneath it.", "bonds_to_the_surface": {"adsorbate N (which had bonds to 1 N) to surface W (which had 1 O among its neighbours)": {"ang": [2.04, 2.14], "bond_index_ICOBI": [0.59, 0.49]}, "adsorbate N (which had bonds to 1 N) to surface W (which had 2 O among its neighbours)": {"ang": [2.15], "bond_index_ICOBI": [0.44]}}, "height_of_its_lowest_N_over_the_outermost_O_ang": 0.12, "its_most_changed_bonds_free_and_adsorbed_ang": {"N–N": [[1.126, 1.427]], "N–O": [[1.179, 1.191]]}, "largest_move_in_the_slab_but_for_H_ang": {"W": 0.09}, "shortest_distance_to_its_periodic_images_ang": 9.86}, "parts_of_the_energy_eV": {"straining_the_slab": 0.17, "straining_the_adsorbate": 4.84, "joining_the_two_in_those_shapes": -6.34}, "rVV10's_term_within_the_whole_eV": -0.28, "bader_charges_e": {"net_on_the_adsorbate's_atoms": -1.04, "at_its_closest_bonds_before_and_after": {"surface W (which had 1 O among its neighbours)": [0.38, 0.77], "adsorbate N (which had bonds to 1 N)": [0.19, -1.0], "surface W (which had 2 O among its neighbours)": [0.64, 0.92]}}, "dipole_of_the_free_adsorbate_debye": 0.12, "work_function_clean_and_covered_eV": [5.13, 5.52], "d_band_centre_of_the_clean_site_from_the_fermi_level_eV": {"W": -0.18}, "vibrations": {"about": "Harmonic and unscaled. The slab is fixed. Modes against the surface are rough, and those under 100 cm⁻¹ aren't listed.", "free_per_cm": [2343, 1338, 617, 616], "adsorbed_per_cm": [1560, 810, 631, 445, 381, 267, 194], "change_of_zero_point_energy_on_adsorption_eV": -0.03}, "other_relaxed_structures": [{"binding": "1 of its N is bonded to 2 W of the surface; 1 of its N is bonded to 1 W of the surface.", "closest_bonds": ["adsorbate N (which had bonds to 1 N) to surface W (which had 1 O among its neighbours), 2.04 Å", "adsorbate N (which had bonds to 1 N) to surface W (which had 2 O among its neighbours), 2.06 Å"], "energy_from_the_same_zero_eV": -1.29}, {"binding": "1 of its N is bonded to 3 W of the surface; its O is bonded to 1 W of the surface; 1 of its N is bonded to 1 W of the surface.", "closest_bonds": ["adsorbate N (which had bonds to 1 N) to surface W (which had 2 O among its neighbours), 2.01 Å", "adsorbate N (which had bonds to 1 N) to surface W (which had 1 O among its neighbours), 2.03 Å"], "energy_from_the_same_zero_eV": -1.28}, {"binding": "2 of its N are each bonded to 2 W of the surface; its O is bonded to 1 W of the surface.", "closest_bonds": ["adsorbate N (which had bonds to 1 N and 1 O) to surface W (which had 1 O among its neighbours), 2.05 Å", "adsorbate N (which had bonds to 1 N) to surface W (which had 1 O among its neighbours), 2.07 Å"], "energy_from_the_same_zero_eV": -1.27}], "structure": {"about": "In Å, from the slab's nearest atom, with z along the outward normal.", "cell_ang": [[10.951, 0.0, 0.0], [-3.65, 10.325, 0.0], [0.0, 0.0, 25.0]], "adsorbate": ["N -1.25 0.98 1.27", "N -1.47 0.96 2.68", "O -1.90 1.98 3.12"], "nearest_atoms_of_the_slab": ["W 0.00 0.00 0.00", "W -1.00 2.67 -0.01", "W -2.69 -0.02 0.02", "O 1.47 0.88 1.16", "O -4.11 0.94 1.14", "O 0.52 3.48 1.17", "W -3.63 2.59 -0.01", "O -3.16 -1.70 1.16", "W -1.78 1.29 -2.23", "W 1.89 2.53 0.01", "W -1.76 -2.61 0.01"]}}, "as_the_other_functionals_relaxed_it": {"rev-vdW-DF2": {"lattice_longer_by_percent": 0.3, "bond_from_its_N_to_W_ang": 2.05}}, "orbital_levels_from_the_vacuum_eV": {"about": "An empty level within 1.2 eV of the vacuum is left out.", "r²SCAN+rVV10": {"free_adsorbate": {"highest_filled": -8.64, "lowest_empty": -1.22}}}, "runs_below": "They are those on the slab with its adsorbate, and any that ran out of memory. The references' had like inputs, and are left out with their warnings. The first steps were stopped after six on purpose, which the DFT code can call a failure.", "run_times": ["relaxations with a learned potential, and not DFT (75 atoms): 31 s on one shared H100.", "search for poses with the learned potential PET-MAD-S 1.6.0 and D3 (75 atoms): 351 s on 16 vCPUs (Intel Xeon).", "r²SCAN+rVV10 first steps from several poses in the DFT code, 4 runs (75 atoms): 1,103 to 2,287 s each on 8 vCPUs (AMD EPYC, Intel Xeon).", "r²SCAN+rVV10 relaxation, 4 runs (75 atoms): 267 to 1,509 s each on 8 vCPUs (Intel Xeon).", "r²SCAN+rVV10 forces at displaced structures, for vibrations, in the DFT code (75 atoms): 2,747 s on 8 vCPUs (Intel Xeon).", "run in the DFT code that needed more memory, 2 runs: 485 to 994 s each on 8 vCPUs (AMD EPYC, Intel Xeon).", "r²SCAN+rVV10 single point (75 atoms): 445 s on 16 vCPUs (AMD EPYC).", "r²SCAN+rVV10 single point, 4 runs (75 atoms): 385 to 787 s each on 8 vCPUs (AMD EPYC, Intel Xeon).", "rev-vdW-DF2 relaxation, 2 runs (75 atoms): 213 to 743 s each on 8 vCPUs (AMD EPYC, Intel Xeon).", "rev-vdW-DF2 single point, 2 runs (75 atoms): 120 to 185 s each on 8 vCPUs (AMD EPYC, Intel Xeon).", "vdW-DF2 relaxation, 2 runs (75 atoms): 448 to 2,004 s each on 8 vCPUs (Intel Xeon).", "vdW-DF2 single point, 2 runs (75 atoms): 314 to 332 s each on 8 vCPUs (Intel Xeon)."]}